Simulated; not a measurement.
{"property": "migration barrier of a dopant or an impurity", "host": "Y2O3", "host_structure": "bixbyite", "guest": "In", "defect": "interstitial In", "charge": 1, "unpaired_electrons": 0, "choice_of_charge": "A rough first look in r²SCAN tried the charges +3 and +1. This one was taken as the lowest of those over part of the gap. It needn't be the stable one at a given Fermi level.", "definition": "The highest point of the lowest path that was found on which the guest can travel without end in at least one direction, counted from the defect's lowest form (a form is a relaxed local minimum), at a fixed charge and spin. As for diffusion in equilibrium, the path needn't pass through that form, though a guest that starts there has to get out of it first. The guest may take a host atom's site while that atom stays beside it (within 3.3 Å for the lowest form, unless the path has a lower one, and about 4.7 Å on the way, or 0.3 Å more in the larger cell). It leaves out the energy to form the defect, and any trapping at others.", "method": "Plane-wave PAW DFT in our DFT code, on the host's r²SCAN lattice, with the supercell fixed and all atoms free. Forms were relaxed from many starts and joined by climbing-image elastic bands, in r²SCAN at 420 eV, in 80 sites with one mean-value k-point. The search then went on from its low forms and hops in 320 sites with the Γ point. In all it took 158 relaxations and 85 bands in r²SCAN. r²SCAN's barrier is from single points on the deciding structures, at 520 eV with one mean-value k-point. HSE06's adds to each of those the change from r²SCAN to HSE06 in the 80-site cell, where both relaxed the forms and the bands. HSE06 had no search of its own. The barrier has no spin polarisation. Single points at 420 eV, with the searches' k-points, then tested the lowest form and the highest saddle against r²SCAN's triplet and, if that lay under 2.5 eV above, against a start with opposite spins. Warnings about magnetism can come from those. A charged cell has a uniform background, and no correction, which would nearly cancel in a barrier. There is no zero-point, thermal, spin–orbit or added dispersion term.", "known_errors": "Against measured barriers of interstitials, r²SCAN missed 13 in covalent semiconductors, mostly silicon, by 0.11 eV on average (at worst 0.75 too low); 5 of H, Li and He in TiO₂, SnO₂ and In₂O₃ by 0.42 eV on average (at worst 1.15 too low); and 10 loosely measured ones, most in nitrides, by 0.43 eV on average (at worst 1.15 too low). HSE06 did about as well. None was of a halogen or in HfO₂, ZrO₂ or Al₂O₃, and a measured barrier can include trapping or be along a harder direction. The search can miss a lower form or path. A second one, with other random starts and twice the effort, moved 3 of 97 barriers by over 0.1 eV. VASP, on the same structures, came within 0.02 eV of 18 r²SCAN barriers of closed-shell defects in hosts with a gap, on average, and 0.11 at worst.", "migration_barrier_eV": {"r2SCAN": 1.04, "HSE06": 1.02}, "r2SCAN_barrier_is_for_travel": "in all three dimensions", "directions": {"about": "These are r²SCAN's as relaxed, and those by extent count from form A. Directions and planes are in the conventional cell, and stand for their equivalents, which together may span more dimensions than one path does. All but the lowest had a lighter search, and so are upper bounds.", "r2SCAN_barriers_by_extent_of_travel_eV": {"in all three dimensions": 1.04}}, "path": {"about": "Structures and energies here are r²SCAN's as relaxed, before the final single points, and energies count from form A. A letter stands for all of a form's copies by symmetry, and a hop may be taken either way. Up to five of the lowest forms are listed, with those on the path. Other atoms than those named may lie well off their sites.", "forms": {"A": {"r2SCAN_energy_eV": 0.0, "is": "In between the sites. Nearest to the guest are 3 O at 2.18 to 2.19 Å."}, "B": {"r2SCAN_energy_eV": 0.17, "is": "In between the sites, with a displaced Y atom 3.0 Å from it. Nearest to the guest are 3 O at 2.38 to 2.39 Å."}, "C": {"r2SCAN_energy_eV": 0.22, "is": "In between the sites. Nearest to the guest are 2 O at 2.15 to 2.16 Å and 1 O at 2.50 Å."}, "D": {"r2SCAN_energy_eV": 0.39, "is": "In between the sites, with a displaced O atom 2.3 Å from it. Nearest to the guest are 3 O at 2.14 to 2.32 Å."}, "E": {"r2SCAN_energy_eV": 0.49, "is": "In between the sites. Nearest to the guest are 6 O at 2.36 to 2.50 Å and 3 Y at 2.77 Å."}}, "hops": [{"hop": 1, "between": ["A", "C"], "largest_moves": "In by 0.8 Å", "r2SCAN_energies_along_it_eV": [0.0, 0.06, 0.16, 0.2, 0.23, 0.23, 0.22]}, {"hop": 2, "between": ["C", "C"], "largest_moves": "In by 2.5 Å", "r2SCAN_energies_along_it_eV": [0.22, 0.28, 0.34, 0.61, 1.04, 0.57, 0.35, 0.29, 0.22], "is_the_highest": true}], "a_sequence_of_hops_that_repeats": [1, 2, 1], "at_the_highest_saddle": "Nearest to the guest are 2 O at 2.06 Å."}, "r2SCAN_as_relaxed_by_sites_in_the_supercell_eV": {"80": 1.04, "320": 1.04, "80, for the larger cell's form and saddle": 1.04}, "structures": {"about": "The cells are the host's r²SCAN ones. The atoms are those within 4.5 Å of the guest, in Å from it, as r²SCAN relaxed them. The saddle needn't lie beside the lowest form.", "space_group": "Ia-3 (206)", "conventional_cell_ang": [[10.609, 0.0, 0.0], [0.0, 10.609, 0.0], [0.0, 0.0, 10.609]], "supercell_ang": [[-10.609, 10.609, 10.609], [10.609, -10.609, 10.609], [10.609, 10.609, -10.609]], "lowest_form": ["In 0.00 0.00 0.00", "O 0.06 0.18 2.18", "O 0.18 -2.18 -0.07", "O -2.18 0.07 -0.18", "Y -1.61 -1.61 1.61", "Y 1.62 -1.09 -2.01", "Y 2.01 1.62 1.09", "Y -1.09 2.01 -1.62", "O 2.85 -0.16 -0.31", "O 0.31 2.85 0.16", "O -0.16 0.31 -2.85", "O -0.08 -2.63 2.77", "O -2.63 -2.77 0.08", "O -2.77 -0.08 2.63", "Y 1.51 -1.15 3.44", "Y -1.15 -3.44 -1.51", "Y -3.44 1.51 1.15", "O 3.08 0.28 2.60", "O 0.28 -2.60 -3.08", "O -2.60 3.08 -0.28", "Y 1.17 -3.82 1.18", "Y -1.18 1.17 3.82", "Y -3.82 -1.18 -1.17", "O 3.18 2.80 -0.36", "O 2.80 0.36 -3.18", "O 0.36 3.18 -2.80", "O 2.79 -2.61 2.18", "O -2.62 -2.18 -2.79", "O -2.18 2.79 2.61"], "highest_saddle": ["In 0.00 0.00 0.00", "O -1.11 1.17 -1.29", "O 1.11 -1.17 -1.29", "O -1.37 -1.66 1.50", "O 1.37 1.67 1.50", "Y 0.00 0.00 2.81", "O -1.64 1.40 1.90", "O 1.64 -1.40 1.90", "Y 0.35 -2.84 0.45", "Y -0.34 2.85 0.44", "Y -2.87 0.02 0.52", "Y 2.87 -0.01 0.52", "Y 0.00 0.00 -2.98", "O -3.68 -1.36 -1.07", "O 3.68 1.36 -1.07", "O -1.26 -3.85 -0.67", "O 1.26 3.85 -0.67", "O -1.64 -1.39 -3.53", "O 1.64 1.40 -3.53", "Y -2.67 2.34 -2.34", "Y 2.67 -2.34 -2.34", "O -4.02 1.51 -0.67", "O 4.02 -1.51 -0.67", "O 1.63 -3.95 -1.10", "O -1.62 3.96 -1.10"]}, "warnings_in_any_run_including_those_set_aside": {"cutoff_below_recommended": "The cutoff of 420 eV is below the recommended 500 eV.", "changed_orbitals": "An atom's p, d or f electrons moved to other orbitals or atoms between two SCF runs.", "neb_end_point": "The last end point has a residual force of 0.381 eV/Å, so the barrier from this end point is underestimated.", "lost_moment": "An atom or the cell lost its initial magnetic moment."}, "run_times": ["a first look at one charge, with several r²SCAN relaxations side by side, in our DFT code (81 atoms): 157 s on 16 vCPUs (AMD EPYC).", "a stretch of the search, which is many r²SCAN relaxations and elastic bands, in our DFT code, 5 runs (81 to 321 atoms): 1,362 to 6,667 s each on 16 vCPUs (AMD EPYC).", "r²SCAN single point, in our DFT code, 2 runs (81 atoms): 17 to 19 s each on 16 vCPUs (AMD EPYC).", "r²SCAN single point, at the higher cutoff and on the finer mesh, in our DFT code, 3 runs (321 atoms): 145 to 174 s each on 16 vCPUs (AMD EPYC).", "relaxations in r²SCAN and then in HSE06, in our DFT code, 2 runs (81 atoms): 90 to 94 s each on 16 vCPUs (AMD EPYC).", "elastic bands in r²SCAN and then in HSE06, with their ends' relaxations, in our DFT code (81 atoms): 734 s on 16 vCPUs (AMD EPYC).", "HSE06 single point, in our DFT code (81 atoms): 54 s on 16 vCPUs (AMD EPYC).", "r²SCAN single points that test a closed shell against spin-polarised states, in our DFT code (321 atoms): 637 s on 16 vCPUs (AMD EPYC).", "r²SCAN and HSE06 single points that test a closed shell against spin-polarised states, in our DFT code, 2 runs (81 atoms): 202 to 388 s each on 16 vCPUs (AMD EPYC)."]}